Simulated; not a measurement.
{"formula": "W3MoTe2Se6", "space_group": "P3m1", "property": "electric field gradients and quadrupole couplings", "method": {"name": "r²SCAN+rVV10", "program": "our DFT code", "known_error": "In our tests on 74 crystals, 83 quadrupole couplings of various elements lay typically 10% from the measured ones, and within 25% four times in five, though small ones can be far off."}, "notes": ["The gradients are for atoms at rest. Vzz is the tensor's principal value of largest size. A coupling is the size of eQVzz/h, for the isotope's tabulated quadrupole moment Q (Stone, IAEA, INDC(NDS)-0833, 2021). A site's number counts its element's sites in the structure's order.", "Spin–orbit coupling is left out, which can move the gradients at and beside W and Te. In our tests it moved some heavy elements' by next to nothing, and Bi's in Bi₂Se₃ by over half.", "We haven't compared a gradient at W1, W2 and W3 with measurement, so the known error doesn't cover it.", "The remaining notes are on the crystal's structure and ground state.", "Without spin–orbit coupling, a narrow gap in r²SCAN+rVV10 of a compound of Sb, Te, Hg or Tl can be too wide as well as too narrow.", "With spin–orbit coupling a gap in r²SCAN+rVV10 is usually too narrow, so it needn't be nearer the real one than the gap without."], "caution": "The crystal's structure or ground state is in some doubt; see the notes after the results.", "structure": {"cell": {"a": 3.357, "c": 26.826}, "sites": [["W", "1a", 0, 0, 0], ["W", "1a", 0, 0, 0.4993], ["W", "1b", "1/3", "2/3", 0.7425], ["Mo", "1b", "1/3", "2/3", 0.2566], ["Te", "1b", "1/3", "2/3", 0.0699], ["Te", "1b", "1/3", "2/3", 0.9301], ["Se", "1a", 0, 0, 0.1954], ["Se", "1a", 0, 0, 0.3177], ["Se", "1a", 0, 0, 0.6812], ["Se", "1a", 0, 0, 0.8039], ["Se", "1b", "1/3", "2/3", 0.438], ["Se", "1b", "1/3", "2/3", 0.5607]], "relaxed_in": "r²SCAN+rVV10", "starting_structure": "a calculated one from the Alexandria database"}, "values": {"sites": {"W1": {"Vzz_1e21_V_per_m2": -11.0, "asymmetry": 0.0}, "W2": {"Vzz_1e21_V_per_m2": -19.1, "asymmetry": 0.0}, "W3": {"Vzz_1e21_V_per_m2": -19.0, "asymmetry": 0.0}, "Mo": {"Vzz_1e21_V_per_m2": -7.88, "asymmetry": 0.0, "Vzz_axis": "along c", "isotope": "95Mo", "quadrupole_coupling_size_MHz": 4.19, "highest_NQR_line_MHz": 1.26}, "Te1": {"Vzz_1e21_V_per_m2": -14.2, "asymmetry": 0.0}, "Te2": {"Vzz_1e21_V_per_m2": -14.4, "asymmetry": 0.0}, "Se1": {"Vzz_1e21_V_per_m2": -10.6, "asymmetry": 0.0}, "Se2": {"Vzz_1e21_V_per_m2": -11.0, "asymmetry": 0.0}, "Se3": {"Vzz_1e21_V_per_m2": -9.44, "asymmetry": 0.0}, "Se4": {"Vzz_1e21_V_per_m2": -9.15, "asymmetry": 0.0}, "Se5": {"Vzz_1e21_V_per_m2": -9.36, "asymmetry": 0.0}, "Se6": {"Vzz_1e21_V_per_m2": -9.42, "asymmetry": 0.0}}}, "ground_state": {"method": "r²SCAN+rVV10", "program": "our DFT code", "energy_above_hull_meV_per_atom": 45, "magnetic_order": "none"}, "repeats": [{"of": "a calculation of field gradients", "report": ["Electric field gradients at Mo, by VASP in r²SCAN+rVV10, for the crystal at rest. Vzz is the tensor's principal value of largest size, in 10²¹ V/m², and η its asymmetry. C_Q is the size of eQVzz/h, for ⁹⁵Mo, which has spin 5/2 and Q = −22 mb. Every atom is held where it was in our DFT code's calculation of the field gradients.", "Mo: Vzz = −8.11 along c and η = 0, so ⁹⁵Mo has C_Q = 4.32 MHz and its highest NQR line at 1.29 MHz.", "Vzz at other sites: W1 −11.9, W2 −18.8, W3 −18.7, Te1 −13.9, Te2 −14.1, Se1 −10.3, Se2 −10.6, Se3 −9.15, Se4 −8.87, Se5 −9.07, Se6 −9.13.", "Spin–orbit coupling is left out, which can move the gradients at and beside W and Te.", "In our tests in r²SCAN, gradients of over 10²¹ V/m² differed between the two codes by 2.5% in the median, and by 14% or more at one site in ten.", "The number of sites follows from the structure, which the repeat holds, so it isn't checked."]}], "notes_on_the_results": {"notes": ["By Löwdin's projections, Mo's d orbitals hold 5.22 electrons, and dxy + dx²−y² − (dxz + dyz)/2 − dz² is −0.01, with z along the axis of Vzz. These counts move charge from anions to cations, so they compare only between sites with like neighbours, and to about 0.03 electron. A positive imbalance makes Vzz more positive, but uneven p orbitals, which aren't counted, often outweigh it.", "The remaining notes are on the crystal's structure and ground state.", "Another structure of this formula, one from the Materials Project in space group P-6m2, lies 20 meV per atom below the crystal."]}, "run_times": {"this_property": ["Our DFT code, r²SCAN+rVV10 single point with electric field gradients (12 atoms, 225 k-points): 64 s on 4 vCPUs (AMD EPYC).", "Our DFT code, r²SCAN+rVV10 single point (12 atoms, 225 k-points): 79 s on 4 vCPUs (AMD EPYC).", "Together these used 9.5 vCPU-minutes."]}}